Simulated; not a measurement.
{"formula": "C14H19NO2", "space_group": "P2_1", "property": "spin–orbit splittings at the band edges", "method": {"name": "r²SCAN with spin–orbit coupling", "program": "dft", "known_error": "In our tests on 11 semiconductors with no atom heavier than tellurium, r²SCAN's split-off energies were typically 5% under the measured ones (in Carrier and Wei, arXiv:cond-mat/0403409), while its gaps are usually too narrow, and its spin splittings have had only one test against measurement (Sakano et al., arXiv:1205.3005)."}, "notes": ["The bands, and so the gap, were made self-consistent with spin–orbit coupling, with no atom moved.", "Coordinates of k are in the reciprocal axes of the conventional cell.", "The remaining notes are on the crystal's structure and ground state.", "In a crystal of molecules, the gap in r²SCAN+rVV10 was typically 35 to 45% narrower than by G₀W₀ in our tests."], "values": {"r²SCAN_gap_without_the_coupling_eV": 3.64, "r²SCAN_gap_with_the_coupling_eV": 3.64, "valence_top_at": "near k = (0.42, 0, 0.25)", "conduction_bottom_at": "zone-boundary point k = (0.5, 0.5, −0.5)", "valence_spin_splitting_meV": 0, "valence_spin_splitting_coefficient_α_eV_Å": "under 0.05", "conduction_spin_splitting_meV": 0}, "structure": {"cell": {"a": 8.151, "b": 9.436, "c": 8.677, "beta": 110.59}, "sites": [["C", "2a", 0.023, 0, 0.4123], ["C", "2a", 0.0596, 0.5688, 0.4786], ["C", "2a", 0.1684, 0.6937, 0.2256], ["C", "2a", 0.2009, 0.2144, 0.1407], ["C", "2a", 0.2032, 0.6501, 0.5262], ["C", "2a", 0.2208, 0.0751, 0.0976], ["C", "2a", 0.249, 0.3244, 0.0588], ["C", "2a", 0.3018, 0.6883, 0.7029], ["C", "2a", 0.2834, 0.7063, 0.4059], ["C", "2a", 0.2886, 0.0467, 0.9749], ["C", "2a", 0.3164, 0.298, 0.9352], ["C", "2a", 0.3373, 0.1578, 0.8932], ["C", "2a", 0.4444, 0.2073, 0.6637], ["C", "2a", 0.4638, 0.6338, 0.4393], ["H", "2a", 0.0136, 0.8846, 0.4201], ["H", "2a", -0.0033, 0.5459, 0.3483], ["H", "2a", 0.0389, 0.5293, 0.7169], ["H", "2a", 0.0449, 0.7498, 0.2009], ["H", "2a", 0.1631, 0.025, 0.4513], ["H", "2a", 0.1491, 0.2374, 0.2374], ["H", "2a", 0.1367, 0.5837, 0.1896], ["H", "2a", 0.1844, -0.0123, 0.16], ["H", "2a", 0.2168, 0.6938, 0.7757], ["H", "2a", 0.2353, 0.4331, 0.0922], ["H", "2a", 0.2335, 0.7384, 0.1458], ["H", "2a", 0.367, 0.7906, 0.7104], ["H", "2a", 0.3143, 0.8184, 0.4351], ["H", "2a", 0.3055, 0.9379, 0.9422], ["H", "2a", 0.3518, 0.3839, 0.871], ["H", "2a", 0.4052, 0.6112, 0.7624], ["H", "2a", 0.4272, 0.435, 0.4906], ["H", "2a", 0.4419, 0.0195, 0.7657], ["H", "2a", 0.4542, 0.1517, 0.4314], ["O", "2a", 0.4104, 0.3351, 0.6476], ["O", "2a", 0.4481, 0.4882, 0.4013], ["N", "2a", 0.4099, 0.1224, 0.774]], "relaxed_in": "r²SCAN+rVV10", "starting_structure": "a measured one from the Crystallography Open Database"}, "ground_state": {"method": "r²SCAN+rVV10", "program": "dft", "energy_above_hull_meV_per_atom": 137, "magnetic_order": "none"}, "notes_on_the_results": {"notes": ["Without the coupling, neither edge is a threefold level that lies clear of the other bands, so no split-off energy is given.", "Spins at the valence edge: the band's two branches lie within 1 meV of each other. Near the zone-boundary point k = (0.5, 0, 0) they have no splitting that is linear in k, or one with a coefficient under 0.05 eV Å.", "Spins at the conduction edge: the band's two branches lie within 1 meV of each other. At the zone-boundary point k = (0.5, 0.5, −0.5) the level is fourfold, or nearly, so no one linear coefficient describes it.", "The remaining notes are on the crystal's structure and ground state.", "Its volume ends 6% smaller than in the measured structure from which it began. The calculation leaves out thermal and zero-point expansion."]}, "run_times": {"this_property": ["r²SCAN single point, 2 runs (72 atoms): 16 s (16 k-points) and 23 s (72 k-points) on 16 vCPUs.", "r²SCAN single point with band energies, 2 runs (72 atoms, 16 k-points): 22 s (bands at 46 k-points) and 36 s (bands at 70 k-points) on 16 vCPUs (AMD EPYC).", "r²SCAN+SOC single point with band energies (72 atoms, 16 k-points, with a search for the band edges over many further k-points): 6.4 min on 16 vCPUs (Intel Xeon).", "Together these used 2.1 vCPU-hours."]}}